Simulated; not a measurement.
{"formula": "Li2AgIn", "space_group": "F-43m", "property": "electron–phonon coupling and superconductivity", "method": {"name": "Harmonic phonons and their coupling to the electrons by linear response in r²SCAN, without spin–orbit coupling, and then the isotropic Eliashberg equations, with an assumed μ* of 0.13, the conventional value (arXiv:cond-mat/9604124), which we take at the phonons' root mean square energy", "program": "dft", "known_error": "In our tests on 39 superconductors it gave 0.3 to 5.5 times the measured transition temperature, and typically 1.3 times, on 20 its λ was typically 1.5 times the value inferred from experiment, and a few metals that hardly superconduct, or don't, got transitions of up to 12 K."}, "notes": ["The mesh of phonons stands for a supercell 14 Å wide. The electrons' smearing of 0.4 eV, with which the phonons were calculated, can hide a weak charge-density wave. For the sums over the Fermi surface, the phonons and their coupling were interpolated onto a much denser mesh.", "A transition temperature of zero means that none was found down to 0.1 K.", "Our own script gets the gap at 0 K, which is Δ and not 2Δ, from the isotropic transition by Mitrović's fit, the coherence length from that gap, and the penetration depth from λ and the plasma energy, as means over directions for a crystal without defects."], "caution": "Some of these results are doubtful; see the notes after them.", "values": {"electron_phonon_coupling_lambda": 0.41, "lambda_by_the_element_that_moves": {"Li": 0.12, "Ag": 0.15, "In": 0.14}, "three_lowest_branches_share_of_lambda_percent": 50, "most_strongly_coupled_share_of_the_zone_that_gives_half_of_lambda_percent": 46, "superconducting_temperature_K": 0.23, "superconducting_temperature_at_other_mu_star_K": {"0.10": 0.52, "0.16": 0}, "superconducting_temperature_anisotropic_K": 0.23, "superconducting_temperature_by_mcmillans_formula_K": 0.29, "superconducting_temperature_by_allen_and_dynes_formula_K": 0.3, "superconducting_gap_meV": 0.034, "london_penetration_depth_nm": 31, "coherence_length_nm": 4800, "sommerfeld_coefficient_with_phonon_enhancement_mJ_per_K2_per_mol_of_formula_units": 4.1, "states_of_both_spins_at_fermi_level_per_eV_per_atom": 0.31, "plasma_energy_eV": 7.5, "root_mean_square_fermi_speed_1e6_m_per_s": 1.11, "coupling_weighted_logarithmic_mean_phonon_energy_meV": 12, "coupling_weighted_root_mean_square_phonon_energy_meV": 21, "lambda_times_mean_square_phonon_energy_meV2": 170, "phonon_energy_below_which_half_of_lambda_lies_meV": 12, "highest_phonon_energy_meV": 44}, "structure": {"cell": {"a": 6.543}, "sites": [["Li", "4a", 0, 0, 0], ["Li", "4c", 0.25, 0.25, 0.25], ["Ag", "4b", 0.5, 0.5, 0.5], ["In", "4d", 0.75, 0.75, 0.75]], "relaxed_in": "r²SCAN", "starting_structure": "a measured one from the Crystallography Open Database"}, "ground_state": {"method": "r²SCAN", "program": "dft", "energy_above_hull_meV_per_atom": 0, "magnetic_order": "none"}, "notes_on_the_results": {"notes": ["The anisotropic transition temperature is from equations that let the gap vary over the Fermi surface, and follow the density of states away from the Fermi level. At a quarter of that temperature, the middle 90% of the states at the Fermi level have gaps of 0.032 to 0.038 meV, a spread of 19% of their mean. With a transition under 1 K, that spread is unsure, and isn't among the values.", "With an eighth of the points on the mesh for the Fermi surface, λ comes out within 1%, and the transition within 0.1 K. The full mesh's density of states is within 3% of the converged one. The phonons' own mesh wasn't refined. The phonons were calculated directly at none of the wavevectors that would double the primitive cell, so an instability there could be missed."]}, "run_times": {"this_property": ["r²SCAN single point (4 atoms, 5×5×5 k-mesh): 2 s on 4 vCPUs (AMD EPYC 9R45).", "r²SCAN relaxation, 2 runs (4 atoms, 4 steps): 9 s (8×8×8 k-mesh) and 23 s (15×15×15 k-mesh) on 4 vCPUs.", "r²SCAN DFPT electron–phonon coupling with its ground state, Boltzmann resistivity and Eliashberg equations (4 atoms, 9×9×9 k-mesh, 3×3×3 q-mesh, 26×26×26 fine k- and q-mesh): 7.2 min on 16 vCPUs (Intel Xeon).", "Together these used 2.0 vCPU-hours."]}}